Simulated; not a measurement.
{"formula": "Cs2RbCo(CN)6", "space_group": "P2_1/c", "property": "electric field gradients and quadrupole couplings", "method": {"name": "r²SCAN", "program": "dft", "known_error": "In our tests on 74 crystals, 83 quadrupole couplings of various elements lay typically 10% from the measured ones, and within 25% four times in five, though small ones can be far off."}, "notes": ["The gradients are for atoms at rest. Vzz is the tensor's principal value of largest size. A coupling is the size of eQVzz/h, for the isotope's tabulated quadrupole moment Q (Stone, IAEA, INDC(NDS)-0833, 2021). A site's number counts its element's sites in the structure's order.", "The remaining notes are on the crystal's structure and ground state.", "The gap in r²SCAN is typically 20 to 30% too narrow, by our tests.", "r²SCAN puts the magnetic metals Cr, Fe and Co too low in energy beside many of their compounds, so this crystal's energy above the hull may be too high."], "caution": "Some of these results are doubtful; see the notes after them.", "structure": {"cell": {"a": 7.75, "b": 8.274, "c": 13.471, "beta": 124.13}, "sites": [["Cs", "4e", 0.2209, 0.0738, 0.7466], ["Rb", "2a", 0, 0, 0], ["Co", "2d", 0.5, 0, 0.5], ["C", "4e", 0.2681, 0.1208, 0.4657], ["C", "4e", 0.3377, 0.6888, 0.9532], ["C", "4e", 0.4233, 0.0296, 0.3424], ["N", "4e", 0.121, 0.1935, 0.442], ["N", "4e", 0.2343, 0.6957, 0.4234], ["N", "4e", 0.377, 0.0516, 0.245]], "relaxed_in": "r²SCAN", "starting_structure": "a calculated one from the Open Quantum Materials Database"}, "values": {"sites": {"Cs": {"Vzz_1e21_V_per_m2": -3.63, "asymmetry": 0.86, "isotope": "133Cs", "quadrupole_coupling_size_MHz": 0.301, "highest_NQR_line_MHz": 0.059}, "Rb": {"Vzz_1e21_V_per_m2": -1.46, "asymmetry": 0.81, "isotope": "87Rb", "quadrupole_coupling_size_MHz": 4.71, "highest_NQR_line_MHz": 2.6}, "Co": {"Vzz_1e21_V_per_m2": -0.35, "asymmetry": 0.9, "Vzz_axis": "towards a neighbouring C", "isotope": "59Co", "quadrupole_coupling_size_MHz": 3.51, "highest_NQR_line_MHz": 0.687}, "C1": {"Vzz_1e21_V_per_m2": -5.56, "asymmetry": 0.01}, "C2": {"Vzz_1e21_V_per_m2": -5.57, "asymmetry": 0.01}, "C3": {"Vzz_1e21_V_per_m2": -5.59, "asymmetry": 0.02}, "N1": {"Vzz_1e21_V_per_m2": -7.38, "asymmetry": 0.04, "isotope": "14N", "quadrupole_coupling_size_MHz": 3.65, "highest_NQR_line_MHz": 2.77}, "N2": {"Vzz_1e21_V_per_m2": -7.16, "asymmetry": 0.05, "isotope": "14N", "quadrupole_coupling_size_MHz": 3.54, "highest_NQR_line_MHz": 2.7}, "N3": {"Vzz_1e21_V_per_m2": -7.27, "asymmetry": 0.02, "isotope": "14N", "quadrupole_coupling_size_MHz": 3.59, "highest_NQR_line_MHz": 2.72}}}, "ground_state": {"method": "r²SCAN", "program": "dft", "energy_above_hull_meV_per_atom": 26, "magnetic_order": "none"}, "notes_on_the_results": {"notes": ["By Löwdin's projections, Co's d orbitals hold 7.61 electrons, and dxy + dx²−y² − (dxz + dyz)/2 − dz² is 0.00, with z along the axis of Vzz. These counts move charge from anions to cations, so they compare only between sites with like neighbours, and to about 0.03 electron. A positive imbalance makes Vzz more positive, but uneven p orbitals, which aren't counted, often outweigh it.", "Where the asymmetry is near 1, Vzz's sign and axis say little."]}, "run_times": {"this_property": ["r²SCAN single point with electric field gradients (32 atoms, 60 k-points): 15 s on 16 vCPUs (AMD EPYC).", "r²SCAN single point (32 atoms, 60 k-points): 25 s on 16 vCPUs (AMD EPYC).", "Together these used 11 vCPU-minutes."]}}